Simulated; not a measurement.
{"formula": "MnNbO4", "space_group": "I-4m2", "property": "relaxed structure and formation energy", "method": {"name": "r²SCAN+U (U = 1.7 eV on Mn)", "program": "dft", "known_error": "On oxides and halides with a U in our tests, it missed measured formation enthalpies by 0.03 eV per atom and volumes by 1% on average. Its competing phases and elements may have used any of our builds. Put on one zero, their energies agreed within 0.13 meV per atom in nine of ten, but about one magnetic run in fifty ended in another state."}, "notes": ["A learned potential took the relaxation's first steps, and DFT finished it. No distortion of lower symmetry was looked for, except any that an order of spins or orbitals brings, so the crystal may be unstable against one.", "The hull is built from a list of measured and predicted phases of these elements, in the same method. Most of those were relaxed by a learned potential and then loosely by DFT, which in a few left the potential's cell as it was.", "The energies of the metals with a U, and of O₂, F₂ and Cl₂, each have a shift that is fitted to measured formation enthalpies.", "A label such as O1 counts that element's sites, in the structure's order.", "The formation energy is relative to Mn's fitted energy, bcc Nb and O₂'s fitted energy.", "r²SCAN+U can choose the wrong magnetic order, or give one to a crystal that really has none."], "caution": "Some of these results are doubtful; see the notes after them.", "values": {"formation_energy_eV_per_atom": -2.532, "energy_above_hull_meV_per_atom": 72, "band_gap_eV": 0.0, "states_at_fermi_level_per_eV_per_atom": 0.03, "unenhanced_sommerfeld_coefficient_mJ_per_K2_per_mol_of_atoms": 0.06, "density_g_per_cm3": 4.75, "volume_Å3_per_atom": 12.34, "magnetic_order": "ferromagnetic", "kind_of_order_is_decided_in_this_method": false, "net_moment_μB_per_formula_unit": 4.0, "dimensions_of_bonding": 3, "is_polar": false, "nearest_neighbours_Å": {"Nb–O": 1.94, "Mn–O": 1.97}, "neighbours": {"Mn": "6 O (4 at 1.97 and 2 at 2.18 Å)", "Nb": "6 O (4 at 1.94 and 2 at 2.04 Å) [NbO₆ octahedron, angles 80 to 100°]", "O1": "2 Nb at 1.94 Å (159° apart) and 1 Mn at 2.18 Å", "O2": "2 Mn at 1.97 Å and 1 Nb at 2.04 Å"}, "shortest_distances_of_other_pairs_Å": {"Mn–Nb": 3.17, "Mn–Mn": 3.82, "Nb–Nb": 3.82}, "lowest_mixture_of_other_formulas": [{"formula": "MnNb2O6", "space_group": "Pbcn", "share_of_atoms": 0.75, "formation_energy_eV_per_atom": -2.861, "structure_is_from": "the Materials Project"}, {"formula": "MnO2", "space_group": "P4_2/mnm", "share_of_atoms": 0.25, "formation_energy_eV_per_atom": -1.836, "structure_is_from": "the Materials Project"}], "energy_above_that_mixture_meV_per_atom": 72}, "measured": ["Measured on MnNbO4 (rutile, P42/mnm): density 5.02 g/cm³ (293 K, pycnometry)."], "structure": {"cell": {"a": 3.822, "c": 10.136}, "sites": [["Mn", "2a", 0, 0, 0], ["Nb", "2c", 0, 0.5, 0.25], ["O", "4e", 0, 0, 0.2155], ["O", "4f", 0, 0.5, 0.049]], "relaxed_in": "r²SCAN+U (U = 1.7 eV on Mn)", "before_relaxation": {"source": "a calculated one from the Materials Project", "space_group": "I-4m2", "cell": {"a": 3.877, "c": 10.357}, "sites": [["Mn", "2a", 0, 0, 0], ["Nb", "2c", 0, 0.5, 0.25], ["O", "4e", 0, 0, 0.2135], ["O", "4f", 0, 0.5, 0.0504]]}}, "notes_on_the_results": {"notes": ["The states at the Fermi level are averaged over about 0.1 eV. Its bands overlap so little that this average may be what gives it most of them, so they and the Sommerfeld coefficient are only rough.", "Through its 6 O, Mn shares edges with 4 Nb, and corners with 4 Mn (Mn–O–Mn 151°). Through its 6 O, Nb shares edges with 4 Mn, and corners with 4 Nb (Nb–O–Nb 159°).", "Another structure of this formula, one built by analogy in space group Cmmm, lies 52 meV per atom below the crystal. That structure has a formation energy of −2.585 eV per atom and 11.4 Å³ per atom, and is listed with 6 atoms in its primitive cell. On its own mesh of k-points, that structure's gap is 1.3 eV in r²SCAN+U (a full calculation may find another magnetic order, and a gap that differs by about 1 eV).", "The magnetic order is undecided, since the lowest states are too close to rank with confidence.", "The gap depends on the order: in r²SCAN+U and on the same k-points, another state, with opposed spins and no net moment, has a gap of 0.20 eV.", "The Mn ions lie on a symmetry axis and, by a rough count from the net moment, may have their d level partly filled, and no run started from a Jahn–Teller distortion that alternates from ion to ion. So r²SCAN+U could have missed a gap that needs such a distortion, or an order of the orbitals or charges.", "Occupations of the d shells' natural orbitals, out of 1 for each spin, with U = 1.7 eV on Mn: Mn, majority 0.99 × 3, 0.98, 0.51 and minority 0.21, 0.13, 0.08, 0.06 × 2.", "The electrons with a U may settle in several states, and this is the lowest that a search found in this cell.", "Any gap is under 0.05 eV, as the valence and conduction bands touch or nearly do.", "The crystal comes out as a metal with its U, which suits insulators: a U favours moments, and an order of charges or orbitals that would open a gap can be missed."]}, "run_times": {"relaxation_and_ground_state": ["The learned potential PET-OMat, first guess at the structure, which DFT may not use (6 atoms): 8 s on 4 vCPUs (Intel Xeon).", "r²SCAN+U single point, 11 runs (spin-polarised): from 5 s (6 atoms, 75 k-points, light settings) to 39 s (12 atoms, 200 k-points, light settings) on 4 vCPUs, summing to 2.9 min.", "r²SCAN+U single point, 3 runs (spin-polarised): from 9 s (12 atoms, 600 k-points) to 25 s (24 atoms, 144 k-points, light settings) on 16 vCPUs (AMD EPYC), summing to 45 s.", "r²SCAN+U search for the lowest filling of the orbitals, 2 runs (6 atoms, 32 k-points, spin-polarised, light settings): 4 to 7 s each on 4 vCPUs.", "r²SCAN+U relaxation (6 atoms, 243 k-points, spin-polarised, 6 steps): 61 s on 4 vCPUs (AMD EPYC 7R43).", "r²SCAN+U single point with band energies, 3 runs (6 atoms, 1,200 k-points, spin-polarised): from 11 s (bands at 13 k-points) to 71 s (bands at 284 k-points) on 4 vCPUs, summing to 2.5 min.", "r²SCAN+U single point with band energies (6 atoms, 1,200 k-points, bands at 7 k-points, spin-polarised): 5 s on 16 vCPUs (AMD EPYC).", "Together these used 40 vCPU-minutes."]}}